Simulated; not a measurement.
{"reaction": "ZrCl3(NMe2) → ZrHCl3 + MeN=CH2", "what": "β-Hydride elimination from NMe2 in trichloro(dimethylamido)zirconium, in the gas", "ligands": {"NMe2": "dimethylamido"}, "about": "Each species is calculated as one uncharged molecule in vacuum, in its lowest form found, whatever its form in a real solid, liquid or vapour. Molecules are chosen to fill series, and some have never been made.", "series": ["β-Hydride elimination from NMe2 in MCl3(NMe2), in the gas", "β-Hydride elimination from X in ZrCl3X, in the gas", "β-Hydride elimination from NMe2 in Zr(NMe2)Z3, in the gas"], "method": {"program": "The DFT code, in Gaussian basis sets, with all electrons and scalar relativity (X2C).", "structures": "Shapes, conformers and spins were searched with the learned potential OrbMol-v2. The lowest few of each spin were then relaxed in PBE0-D3(BJ), which also gave the harmonic vibrations. That used x2c-TZVPPall on C and H, and the energies' basis on other atoms.", "energies": "Single points on those structures, each with a search for lower electronic states, in x2c-TZVPPall (quadruple zeta from K on) with added diffuse functions, and with no counterpoise correction. Open shells are unrestricted, and so is a singlet where that lowers it. Each species has the spin that is lowest in ωB97M-V, which is the main method. ωB97M(2) is a double hybrid.", "CCSD(T)": "On restricted Hartree–Fock orbitals, in x2c-TZVPPall, plus MP2's change on going to x2c-QZVPPall with added diffuse functions. Hf to Hg instead have cc-pwCVTZ-PP and cc-pwCVQZ-PP, with core potentials. The valence is correlated, with any shells just under it, and the rest is frozen. It isn't extrapolated to a complete basis.", "thermal_terms": "An ideal gas at 1 bar, of rigid rotors with PBE0-D3(BJ)'s unscaled harmonic vibrations. The entropy of modes under about 100 cm⁻¹ is damped by Grimme's formula. Only one conformer counts, so entropies and free energies of floppy molecules are rough. All the methods share these terms, and the spin–orbit shift.", "charges_and_bond_orders": "Intrinsic charges and spin populations come from the DFT code's own form of intrinsic atomic orbitals, and bond orders are Wiberg–Mayer indices in similar orbitals.", "spin_orbit_coupling": "Its shift is that of self-consistent two-component PBE0, in a triple-zeta basis with spin–orbit core potentials on heavy atoms. A light degenerate radical has its first-order lowering instead, and a free F, Cl or Br atom has its hydride's shift plus that lowering (an atom's from the DFT code's built-in PBE atom)."}, "check_against_measurements": "This kind of step is unchecked, as the check had no such case. On 16 measured enthalpies of reductive elimination (of H2, CH4, SiH4 or a halogen, mostly from groups 13 and 14), ωB97M-V is off by a mean of 11 kJ/mol (3.7%), and passes the marks that were set beforehand.", "check_of_the_search": "Of 139 random reactions that were searched again, with 2.5 times the effort and other random starts, 0 of 263 species and 2 of 32 saddles came out over 4 kJ/mol lower. The largest fall in a barrier was 41 kJ/mol (13%). The reaction enthalpies moved by a mean of 0.1 kJ/mol (0.04%). That leaves out 1 whose repeat hadn't ended.", "products_less_reactants": {"enthalpy_at_298_K_kJ_per_mol": {"ωB97M-V": 229.8, "PBE0-D3(BJ)": 245.1, "r²SCAN-D4": 241.5, "ωB97M(2)": 238.1, "CCSD(T)": 233.4}, "agreement": "The 5 values agree on its sign. They span 15 kJ/mol, or 7% of ωB97M-V's.", "its_parts_kJ_per_mol": {"ωB97M-V electronic energy": 249.3, "spin–orbit shift": 0.0, "PBE0-D3(BJ) zero-point energy": -19.4, "heating to 298 K": -0.1}, "PBE0-D3(BJ)_entropy_at_298_K_J_per_mol_K": 161, "ωB97M-V_Gibbs_energy_at_1_bar_kJ_per_mol": {"298 K": 182, "500 K": 147, "700 K": 113}, "D3(BJ)_dispersion's_part_of_PBE0's_value_kJ_per_mol": 15.0}, "barrier": {"path": "One step, in the reactant's spin, in which a hydrogen moves from the ligand's β carbon to the centre, through a four-membered ring. No other mechanism was searched, and one may be faster.", "search": "It's the lowest found in 16 tries with the learned potential OrbMol-v2, refined in PBE0-D3(BJ). It was followed downhill to both sides in PBE0-D3(BJ) too.", "check_against_measurements": "This reaction counts as unchecked, as the check had too few cases like it. A check on 9 measured activation energies (of β-hydride elimination from alkyls of B, Al and Ga, and of the decay of SiH4, Si2H6 and GeH4) missed its marks, as only 5 gave a saddle in PBE0. With ωB97M-V added for such saddles, 9 of the same cases give one, and ωB97M-V is off by a mean of 10 kJ/mol (6.3%), and most on Si2H6, whose saddle lies under its products. Its changes between like molecules are 83% off, and too few are clear for a verdict.", "notes": ["In enthalpy the saddle lies below the separate products, so parting those takes more than this barrier."], "from_the_separate_reactants_to_the_saddle_without_tunnelling": {"enthalpy_at_298_K_kJ_per_mol": {"ωB97M-V": 182.8, "PBE0-D3(BJ)": 191.6, "r²SCAN-D4": 184.5, "ωB97M(2)": 188.5, "CCSD(T)": 185.2}, "agreement": "The 5 values agree on its sign. They span 9 kJ/mol, or 5% of ωB97M-V's.", "its_parts_kJ_per_mol": {"ωB97M-V electronic energy": 198.1, "spin–orbit shift": 0.0, "PBE0-D3(BJ) zero-point energy": -13.7, "heating to 298 K": -1.6}, "PBE0-D3(BJ)_entropy_at_298_K_J_per_mol_K": -6, "ωB97M-V_Gibbs_energy_at_1_bar_kJ_per_mol": {"298 K": 185, "500 K": 185, "700 K": 186}, "D3(BJ)_dispersion's_part_of_PBE0's_value_kJ_per_mol": -0.9}, "saddle_in_PBE0-D3(BJ)": {"imaginary_wavenumber_cm⁻¹": 213, "breaking": [{"bond": "C–H", "length_Å": 2.04, "order": 0.15}, {"bond": "Zr–N", "length_Å": 2.338, "order": 0.38}], "forming": [{"bond": "Zr–H", "length_Å": 1.883, "order": 0.67}], "moving_hydrogen's_intrinsic_charge_e": -0.24, "centre's_intrinsic_charge_e": 1.22, "atoms_Å": "Zr 0.000 0.000 0.000; Cl -0.733 1.302 -1.811; Cl -0.067 1.553 1.755; Cl 2.046 -0.793 -0.853; C 0.660 -3.065 1.129; N 0.047 -1.799 1.493; C -1.236 -1.764 1.560; H 1.681 -3.083 1.502; H 0.708 -3.176 0.042; H 0.099 -3.905 1.545; H -1.603 -0.948 -0.273; H -1.725 -0.862 1.924; H -1.866 -2.646 1.434"}}, "rates": {"method": "Transition-state theory for this one path, with no tunnelling or recrossing. It's capped where the step or its reverse would outrun the collisions of hard spheres 5 Å across. It's the forward rate alone, in the high-pressure limit, so a small molecule at a reactor's pressure can be far slower, and a surface far faster. The rates aren't checked against measurements, and an error of 10 kJ/mol changes one 8-fold at 300 °C. The methods share their entropies, whose error can be tenfold too, and isn't in the spread.", "200 °C": {"log10_of_the_rate_per_s": {"ωB97M-V": -7.4, "PBE0-D3(BJ)": -8.7, "r²SCAN-D4": -8.2, "ωB97M(2)": -8.1, "CCSD(T)": -7.7}, "spread_across_methods_in_powers_of_ten": 1.2, "in_ωB97M-V": {"set_by": "the saddle", "ΔH_kJ_per_mol": 182, "log10_of_the_prefactor_of_exp(−ΔH/RT)_per_s": 12.7}}, "300 °C": {"log10_of_the_rate_per_s": {"ωB97M-V": -3.8, "PBE0-D3(BJ)": -4.6, "r²SCAN-D4": -4.0, "ωB97M(2)": -4.3, "CCSD(T)": -4.0}, "spread_across_methods_in_powers_of_ten": 0.8, "in_ωB97M-V": {"set_by": "the saddle", "ΔH_kJ_per_mol": 182, "log10_of_the_prefactor_of_exp(−ΔH/RT)_per_s": 12.8}}, "400 °C": {"log10_of_the_rate_per_s": {"ωB97M-V": -1.2, "PBE0-D3(BJ)": -1.9, "r²SCAN-D4": -1.4, "ωB97M(2)": -1.7, "CCSD(T)": -1.4}, "spread_across_methods_in_powers_of_ten": 0.7, "in_ωB97M-V": {"set_by": "the saddle", "ΔH_kJ_per_mol": 182, "log10_of_the_prefactor_of_exp(−ΔH/RT)_per_s": 12.9}}}, "species": [{"species": "ZrCl3(NMe2)", "name": "trichloro(dimethylamido)zirconium", "formula": "C2H6Cl3NZr", "spin": "singlet", "starts_relaxed": {"by the learned potential": 16, "by DFT, until clearly higher": 2}, "in_PBE0-D3(BJ)": {"bonds_to_the_centre": [{"ligand": "Cl", "count": 2, "distances_Å": {"Zr–Cl": 2.353}, "bond_order": 0.95, "relaxed_force_constant_N_per_m": 220, "ligand's_intrinsic_charge_e": -0.39}, {"ligand": "Cl", "count": 1, "distances_Å": {"Zr–Cl": 2.342}, "bond_order": 1.01, "relaxed_force_constant_N_per_m": 227, "ligand's_intrinsic_charge_e": -0.36}, {"ligand": "NMe2", "count": 1, "distances_Å": {"Zr–N": 1.973}, "bond_order": 1.14, "relaxed_force_constant_N_per_m": 357, "ligand's_intrinsic_charge_e": -0.16}], "angles_degrees": {"Cl–Zr–Cl": [110, 113], "Cl–Zr–N": [107, 108]}, "centre's_charge_e": {"intrinsic": 1.3, "Bader": 2.36}, "dipole_moment_D": 3.64, "highest_filled_level_eV": -7.44, "orbital_gap_eV": 5.45, "zero_point_energy_kJ_per_mol": 223.8, "entropy_at_298_K_J_per_mol_K": 445, "strongest_harmonic_infrared_bands_[cm⁻¹,km/mol]": [[409, 238], [572, 47], [975, 112], [3006, 72], [3063, 75]], "atoms_Å": "Zr 0.000 0.000 0.000; Cl -1.293 0.440 -1.916; Cl -0.412 1.652 1.624; Cl 2.277 -0.260 -0.479; C -0.018 -2.972 1.020; N -0.652 -1.705 0.747; C -2.060 -1.661 1.084; H 1.036 -2.939 0.744; H -0.497 -3.779 0.453; H -0.087 -3.222 2.086; H -2.490 -0.677 0.855; H -2.218 -1.839 2.153; H -2.628 -2.401 0.510"}}, {"species": "ZrHCl3", "name": "trichlorohydridozirconium", "formula": "HCl3Zr", "spin": "singlet", "starts_relaxed": {"by the learned potential": 16, "by DFT, until clearly higher": 3}, "in_PBE0-D3(BJ)": {"bonds_to_the_centre": [{"ligand": "H", "count": 1, "distances_Å": {"Zr–H": 1.824}, "bond_order": 0.87, "relaxed_force_constant_N_per_m": 175, "ligand's_intrinsic_charge_e": -0.27}, {"ligand": "Cl", "count": 3, "distances_Å": {"Zr–Cl": 2.316}, "bond_order": 1.07, "relaxed_force_constant_N_per_m": 245, "ligand's_intrinsic_charge_e": -0.32}], "angles_degrees": {"Cl–Zr–Cl": [113, 114], "Cl–Zr–H": [105]}, "centre's_charge_e": {"intrinsic": 1.24, "Bader": 2.3}, "dipole_moment_D": 0.15, "highest_filled_level_eV": -9.16, "orbital_gap_eV": 6.48, "zero_point_energy_kJ_per_mol": 25.2, "entropy_at_298_K_J_per_mol_K": 346, "strongest_harmonic_infrared_bands_[cm⁻¹,km/mol]": [[384, 12], [397, 59], [504, 295], [1745, 245]], "atoms_Å": "Zr 0.000 0.000 0.000; H 0.435 -1.769 0.099; Cl 0.145 0.534 -2.249; Cl 1.575 1.089 1.302; Cl -2.151 0.147 0.848"}}, {"species": "MeN=CH2", "name": "N-methylmethanimine", "formula": "C2H5N", "smiles": "C=NC", "spin": "singlet"}], "run_times": ["search over shapes, conformers and spins, with the learned potential OrbMol-v2, 3 runs (5 to 13 atoms): 21 to 50 s each on 4 vCPUs (AMD EPYC).", "PBE0-D3(BJ) relaxations and vibrations, in the DFT code (13 atoms): 263 s on 8 vCPUs (AMD EPYC).", "single points in four functionals, with PBE0's charges and bond orders, in the DFT code, 2 runs (13 atoms): 112 to 152 s each on 8 vCPUs (AMD EPYC).", "PBE0-D3(BJ) relaxations and vibrations, in the DFT code, 2 runs (5 to 8 atoms): 34 to 275 s each on 4 vCPUs (AMD EPYC).", "single points in four functionals, with PBE0's charges and bond orders, in the DFT code, 2 runs (5 to 8 atoms): 23 to 81 s each on 4 vCPUs (AMD EPYC).", "PBE0 single points without and with spin–orbit coupling, in the DFT code, 4 runs (5 to 13 atoms): 4 to 28 s each on 4 vCPUs (AMD EPYC).", "CCSD(T) in a triple-zeta basis, and MP2 in a quadruple-zeta one, in the DFT code, 2 runs (13 atoms): 265 to 291 s each on 16 vCPUs (AMD EPYC).", "CCSD(T) in a triple-zeta basis, and MP2 in a quadruple-zeta one, in the DFT code, 2 runs (5 to 8 atoms): 6 to 27 s each on 8 vCPUs (AMD EPYC).", "search for the saddle point, with the learned potential OrbMol-v2 (13 atoms): 150 s on 4 vCPUs (AMD EPYC).", "PBE0-D3(BJ) saddle search and vibrations, in the DFT code (13 atoms): 580 s on 8 vCPUs (AMD EPYC)."]}